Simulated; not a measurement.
{"formula": "CdF2", "space_group": "Fm-3m", "property": "electronic permittivity and Born charges", "method": {"name": "HSE06 perturbation theory, with the ions held, on the structure from r²SCAN", "program": "our DFT code", "known_error": "In our tests of HSE06 on 19 crystals without moments, the electronic permittivity was typically 2% from the measured one, and at worst 35% too low."}, "notes": ["The indices and the reflectance, at normal incidence, hold well below the gap and above the vibrations, and the polarisability is by Clausius and Mossotti's relation.", "The structure's stability wasn't tested in HSE06.", "The remaining notes are on the crystal's structure and ground state.", "The gap of a halide in r²SCAN is typically 25 to 35% too narrow, by our tests."], "values": {"electronic_permittivity": 2.51, "refractive_index": 1.59, "principal_refractive_indices": [1.585, 1.585, 1.585], "birefringence": 0.0, "reflectance_below_the_gap": 0.051, "electronic_polarisability_Å3_per_formula_unit": 3.13, "electronic_permittivity_tensor": [[2.51, 0, 0], [0, 2.51, 0], [0, 0, 2.51]], "born_charges_e": [{"site": "Cd", "mean": 2.46}, {"site": "F", "mean": -1.23}]}, "measured": ["The measured electronic permittivity is about 2.4 (quoted by Cappellini et al., arXiv:1302.2571, 2013).", "The measured refractive index is 1.573, for light of 632.8 nm, on a single crystal (quoted by Buchinskaya et al., Crystallography Reports, 2025).", "An index that is measured with visible or near-infrared light lies above its long-wavelength limit, and the more so the nearer the light is to the gap.", "Measured: electronic permittivity 2.4.", "Measured: refractive index 1.56 (at 589 nm, 298 K).", "Measured: refractive index 1.53 (at 5500 nm).", "Measured: refractive index 1.5726 (at 632.8 nm)."], "structure": {"cell": {"a": 5.389}, "sites": [["Cd", "4a", 0, 0, 0], ["F", "8c", 0.25, 0.25, 0.25]], "relaxed_in": "r²SCAN", "starting_structure": "a measured one from the Crystallography Open Database"}, "ground_state": {"method": "r²SCAN", "program": "our DFT code", "energy_above_hull_meV_per_atom": 0, "magnetic_order": "none"}, "notes_on_the_results": {"notes": ["The remaining notes are on the crystal's structure and ground state.", "Only estimates put some other structures of this formula higher, so one may still be lower. They rest on stored DFT results in our DFT code's r²SCAN+rVV10 and VASP's r²SCAN+D4, shifted by a fit to the scale of our DFT code's r²SCAN. Only the shift depends on structures that a learned potential relaxed."]}, "run_times": {"this_property": ["Our DFT code, HSE06 single point (3 atoms, 4×4×4 k-mesh): 4 s on 16 vCPUs (AMD EPYC).", "Our DFT code, HSE06 DFPT permittivity and Born charges with their ground state (3 atoms, 4×4×4 k-mesh, further k-points of its own for the field's response): 10 s on 16 vCPUs (AMD EPYC).", "Together these used 3.7 vCPU-minutes."]}}